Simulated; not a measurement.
{"formula": "NiIr3B3", "space_group": "R-3", "property": "relaxed structure and formation energy", "method": {"name": "r²SCAN", "program": "our DFT code", "known_error": "On alloys and other crystals with few anions or none in our tests, it missed measured formation enthalpies by 0.05 eV per atom and volumes by 1.5% on average. Its competing phases and elements may have used any of our builds. Put on one zero, their energies agreed within 0.13 meV per atom in nine of ten, but about one magnetic run in fifty ended in another state."}, "notes": ["A learned potential took the relaxation's first steps, and DFT finished it. No distortion of lower symmetry was looked for, except any that an order of spins or orbitals brings, so the crystal may be unstable against one.", "The values with spin–orbit coupling rest on a further run, with no atom moved. All the others leave it out. In our tests on six compounds, our DFT code and VASP differed by 0.01 eV per atom on average in the coupling's effect on the formation energy.", "The hull is built from a list of measured and predicted phases of these elements, in the same method. Most of those were relaxed by a learned potential and then loosely by DFT, which in a few left the potential's cell as it was.", "In our tests the cohesive energies of 22 transition metals missed by 0.4 eV per atom on average, and a compound carries its elements' errors in proportion.", "The states at the Fermi level are averaged over about 0.1 eV.", "The formation energy is relative to ferromagnetic fcc Ni, fcc Ir and α-rhombohedral B.", "Our list of phases has no other structure of this formula, so none was compared."], "structure": {"cell": {"a": 6.245, "c": 13.623}, "sites": [["Ni", "6c", 0, 0, 0.1702], ["Ir", "18f", 0.009, 0.3059, 0.6004], ["B", "18f", 0.008, 0.3716, 0.4299]], "relaxed_in": "r²SCAN", "before_relaxation": {"source": "a calculated one from the Alexandria database", "space_group": "R-3", "cell": {"a": 6.302, "c": 13.641}, "sites": [["Ni", "6c", 0, 0, 0.1707], ["Ir", "18f", 0.0095, 0.304, 0.6001], ["B", "18f", 0.0078, 0.3731, 0.4303]]}}, "values": {"formation_energy_eV_per_atom": -0.216, "energy_above_hull_meV_per_atom": 50, "cohesive_energy_eV_per_atom": 6.59, "band_gap_eV": 0.0, "states_at_fermi_level_per_eV_per_atom": 0.38, "unenhanced_sommerfeld_coefficient_mJ_per_K2_per_mol_of_atoms": 0.9, "density_g_per_cm3": 14.46, "volume_Å3_per_atom": 10.95, "magnetic_order": "none", "formation_energy_with_spin_orbit_eV_per_atom": -0.198, "band_gap_with_spin_orbit_eV": 0.0, "states_at_fermi_level_with_spin_orbit_per_eV_per_atom": 0.39, "dimensions_of_bonding": 3, "is_polar": false, "nearest_neighbours_Å": {"Ir–B": 2.11, "Ni–B": 2.14}, "neighbours": {"Ni": "6 B (3 at 2.14 and 3 at 2.26 Å) and 6 Ir (3 at 2.57 and 3 at 2.59 Å)", "Ir": "5 B at 2.11 to 2.36 Å, 2 Ni at 2.57 and 2.59 Å and 3 Ir (1 at 2.70 and 2 at 2.81 Å) [distorted IrB₅ trigonal bipyramid]", "B": "5 Ir at 2.11 to 2.36 Å and 2 Ni at 2.14 and 2.26 Å"}, "shortest_distances_of_other_pairs_Å": {"Ni–Ni": 3.61}, "lowest_mixture_of_other_formulas": [{"formula": "Ir4B3", "space_group": "Fmm2", "share_of_atoms": 0.5, "formation_energy_eV_per_atom": -0.26, "structure_is_from": "our own calculations"}, {"formula": "IrB", "space_group": "Cmcm", "share_of_atoms": 0.286, "formation_energy_eV_per_atom": -0.26, "structure_is_by_analogy": true}, {"formula": "Ni2B", "space_group": "I4/mcm", "share_of_atoms": 0.214, "formation_energy_eV_per_atom": -0.288, "structure_is_from": "the Materials Project"}], "energy_above_that_mixture_meV_per_atom": 50}, "notes_on_the_results": {"notes": ["The relaxed crystal is itself among the listed phases, one from Alexandria.", "No lower state came from starting with parallel or opposed spins."]}, "run_times": {"relaxation_and_ground_state": ["The learned potential PET-OMat, first guess at the structure, which DFT may not use (14 atoms): 8 s on 4 vCPUs (AMD EPYC).", "Our DFT code, r²SCAN single point, 5 runs (14 atoms): from 6 s (6×6×6 k-mesh, light settings) to 22 s (640 k-points) on 4 vCPUs, summing to 76 s.", "Our DFT code, r²SCAN single point, 5 runs (spin-polarised, light settings): from 6 s (14 atoms, 6×6×6 k-mesh) to 27 s (28 atoms, 108 k-points) on 16 vCPUs, summing to 68 s.", "Our DFT code, r²SCAN single point (28 atoms, 108 k-points, spin-polarised, light settings): 3 s on one H100 GPU.", "Our DFT code, r²SCAN relaxation (14 atoms, 7×7×7 k-mesh, 7 steps): 17 s on 16 vCPUs (Intel Xeon).", "Our DFT code, r²SCAN single point with band energies (14 atoms, 7×7×7 k-mesh, bands at 222 k-points): 8 s on 16 vCPUs (AMD EPYC).", "Our DFT code, r²SCAN single point with density of states (14 atoms, 5×5×5 k-mesh, 10×10×10 k-mesh for the density of states): 13 s on 4 vCPUs (AMD EPYC 9R45).", "Our DFT code, r²SCAN+SOC single point with density of states (14 atoms, 5×5×5 k-mesh, 10×10×10 k-mesh for the density of states): 26 s on 16 vCPUs (AMD EPYC).", "Together these used 38 vCPU-minutes and 3 s of an H100."]}}